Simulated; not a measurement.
{"formula": "InTaO3", "space_group": "C2/m", "property": "band gap", "method": {"name": "HSE06, without phonons or spin–orbit coupling, but for the values that name the coupling", "program": "dft", "known_error": "In our tests on 25 oxides of early transition metals to which it gave 2 to 4 eV, HSE06 missed the measured gap, mostly an edge of absorption, by 0.4 eV on average, and was usually too wide."}, "notes": ["HSE06's band edges were sought on its k-mesh, at points where the ground state's bands lie at or near their edges, and where its own levels pointed to a narrower gap. So a place that symmetry doesn't fix is usually taken from those bands, and is only rough.", "The change that spin–orbit coupling makes to the gap is from HSE06 made self-consistent with it.", "Coordinates of k are in the reciprocal axes of the conventional cell."], "structure": {"cell": {"a": 9.548, "b": 8.367, "c": 8.643, "beta": 100.04}, "sites": [["In", "4g", 0, 0.2198, 0], ["In", "4i", 0.2623, 0, 0.7555], ["Ta", "4h", 0, 0.2975, 0.5], ["Ta", "4i", 0.233, 0, 0.3143], ["O", "4i", 0.125, 0, 0.1135], ["O", "4i", 0.3793, 0, 0.5507], ["O", "8j", 0.1166, 0.1585, 0.41], ["O", "8j", 0.132, 0.3294, 0.7024]], "relaxed_in": "r²SCAN", "starting_structure": "a calculated one from the Open Quantum Materials Database"}, "values": {"band_gap_eV": 2.42, "gap_type": "indirect", "valence_top_at": "near k = (0, 0.25, 0.5)", "conduction_bottom_at": "near k = (0, 0.45, 0.49)", "least_direct_gap_eV": 2.49, "least_direct_gap_at": "near k = (0.02, 0.36, 0.48)", "band_gap_with_spin_orbit_eV": 2.41, "least_direct_gap_with_spin_orbit_eV": 2.47}, "ground_state": {"method": "r²SCAN", "program": "dft", "energy_above_hull_meV_per_atom": 79, "band_gap_eV": 2.03, "band_gap_with_spin_orbit_eV": 2.02, "magnetic_order": "none"}, "notes_on_the_results": {"notes": ["At their nearest, the two edges' k-points lie 0.15 Å⁻¹ apart."]}, "run_times": {"this_property": ["HSE06 single point with band energies, 2 runs (20 atoms): 24 s (12 k-points, bands at 3 k-points) and 50 s (30 k-points, bands at 6 k-points) on 16 vCPUs (AMD EPYC).", "HSE06+SOC single point with band energies (20 atoms, 12 k-points, bands at 3 k-points): 2.2 min on 32 vCPUs (AMD EPYC).", "Together these used 90 vCPU-minutes."]}}